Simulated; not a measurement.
{"formula": "Cs2MnSnO4", "space_group": "I-4", "property": "magnetic ground state among collinear orders", "method": {"name": "r²SCAN+U (U = 1.7 eV on Mn)", "program": "dft", "known_error": "On oxides and halides with a U in our tests, it told rightly whether a magnet has a net moment or is an antiferromagnet in 158 of 184, missed measured ordered moments by 0.3 μB on average, and gave an order to 10 of 11 that really have none. Its competing phases and elements may have used any of our builds. Put on one zero, their energies agreed within 0.13 meV per atom in nine of ten, but about one magnetic run in fifty ended in another state."}, "notes": ["The moments are spins alone, and a site's is that within a sphere whose radius is about 0.4 of its atom's shortest bond.", "The values with spin–orbit coupling rest on a further run, with no atom moved and the spins started along c. All the others leave it out.", "In our tests on oxides of divalent Mn or Ni, the gap in r²SCAN with a U was mostly too narrow, by up to 1.8 eV."], "caution": "Some of these results are doubtful; see the notes after them.", "structure": {"cell": {"a": 6.256, "c": 8.334}, "sites": [["Cs", "2a", 0, 0, 0], ["Cs", "2c", 0, 0.5, 0.25], ["Mn", "2b", 0, 0, 0.5], ["Sn", "2d", 0, 0.5, 0.75], ["O", "8g", 0.1109, 0.2605, 0.6224]], "relaxed_in": "r²SCAN+U (U = 1.7 eV on Mn)", "starting_structure": "a calculated one from the Alexandria database"}, "values": {"magnetic_order": "antiferromagnetic", "kind_of_order_is_decided_in_this_method": true, "net_moment_μB_per_formula_unit": 0.0, "site_moments_μB": {"Mn": [4.03, -4.03], "O": [0.03, -0.03]}, "with_spin_orbit": {"sizes_of_spin_moments_μB": {"Mn": 4.04}}, "without_it_on_the_same_k_points": {"sizes_of_spin_moments_μB": {"Mn": 4.04}}, "list_of_orders": [{"order": "the ground state's order (spins opposed in half of the Mn–Mn pairs at 6.08 Å and all at 6.26 Å)", "energy_meV_per_magnetic_atom": -2.3}, {"order": "spins opposed in all of the Mn–Mn pairs at 6.08 Å and none at 6.26 Å", "energy_meV_per_magnetic_atom": -1.7}, {"order": "spins opposed in half of the Mn–Mn pairs at 6.08 Å and half at 6.26 Å", "energy_meV_per_magnetic_atom": -1.6}, {"order": "parallel spins", "energy_meV_per_magnetic_atom": 0}]}, "ground_state": {"method": "r²SCAN+U", "program": "dft", "energy_above_hull_meV_per_atom": 31}, "notes_on_the_results": {"notes": ["By their coarse meshes of k-points, the list's energies can be several meV off.", "Spins are opposed in half of the Mn–Mn pairs at 6.08 Å and in all at 6.26 Å. The spins form alternating (110) layers, 4.4 Å apart. With its spins parallel, the net moment is 5.00 μB per formula unit, which counts the spin outside the spheres too.", "This is the lowest state found from four collinear starts. The list's distances and energies, per Mn, are from rougher runs with fewer k-points, on the structure relaxed from parallel spins. With the full k-points, and relaxed only where that promised a gain, this state lies 2.3 meV per Mn below parallel spins. Relaxing this order promised next to no gain, so its structure is the one to which the parallel start relaxed."]}}